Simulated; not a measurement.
{"formula": "Na8Cu5O10", "space_group": "Cm", "property": "band gap and magnetic moments under pressure", "method": {"name": "r²SCAN, from cells of slightly less and more volume with the shape and atoms relaxed, at 0 K", "program": "dft", "known_error": "In our tests of r²SCAN on nine mostly stiff crystals without moments, the gap's dE/d ln V was on average 1.0 eV from the measured one and its dE/dP 7 meV per GPa, though a soft crystal's error per GPa can be many times that, and those tests say nothing of a magnet's slopes."}, "notes": ["The remaining notes are on the crystal's structure and ground state.", "r²SCAN can choose the wrong magnetic order, or give one to a crystal that really has none."], "caution": "Some of these results are doubtful; see the notes after them.", "values": {"gap_slope_with_pressure_meV_per_GPa": -0.3, "gap_slope_with_log_volume_eV": 0.02, "least_direct_gap_slope_with_log_volume_eV": 0.06, "log_moment_slope_with_log_volume": 0.07, "hydrostatic_bulk_modulus_GPa": 63.1}, "structure": {"cell": {"a": 8.219, "b": 13.892, "c": 5.648, "beta": 111.67}, "sites": [["Na", "2a", 0, 0, 0], ["Na", "2a", 0.4305, 0, 0.9373], ["Na", "4b", 0.1119, 0.1337, 0.6834], ["Na", "4b", 0.1728, 0.3881, 0.7212], ["Na", "4b", 0.4386, 0.2195, 0.94], ["Cu", "2a", 0.323, 0, 0.364], ["Cu", "4b", 0.2912, 0.4006, 0.304], ["Cu", "4b", 0.2991, 0.1989, 0.3342], ["O", "2a", 0.7342, 0, 0.0511], ["O", "2a", 0.8732, 0, 0.56], ["O", "4b", 0.2361, 0.29, 0.08], ["O", "4b", 0.263, 0.0996, 0.1064], ["O", "4b", 0.3391, 0.2994, 0.5553], ["O", "4b", 0.3648, 0.108, 0.5936]], "relaxed_in": "r²SCAN", "starting_structure": "a calculated one from the Materials Project"}, "ground_state": {"method": "r²SCAN", "program": "dft", "energy_above_hull_meV_per_atom": 0, "band_gap_eV": 0.34, "magnetic_order": "antiferromagnetic"}, "notes_on_the_results": {"notes": ["With 1% less and more volume (steps of 0.01 in ln V), and the shape and atoms relaxed, in the same magnetic order, the pressure changes by +0.65 and −0.62 GPa, which is a bulk modulus of 63.1 GPa. Each 1% of volume changes a by 0.64%, b by 0.17% and c by 0.20%, and the angles too.", "The r²SCAN gap changes by 0 meV when squeezed and by 0 meV when stretched, so dE/d ln V is 0.02 eV and dE/dP is −0.3 meV per GPa.", "The least direct gap changes by −1 meV when squeezed and by +1 meV when stretched, so its dE/d ln V is 0.06 eV and its dE/dP is −1.0 meV per GPa.", "The integral of the spin density's size, which is 0.14 μB per atom, changes by −0.07% when squeezed and by +0.07% when stretched, so d ln m/d ln V is 0.07.", "Its elastic constants didn't settle whether the structure is mechanically stable, and these results are for it with its symmetry kept.", "A slope of under 1 eV in the volume is within the method's error, so even its sign is unsure.", "The remaining notes are on the crystal's structure and ground state.", "Without a U, the gap in r²SCAN of a compound with moments on an open d shell can be several times too narrow."]}, "run_times": {"this_property": ["r²SCAN relaxation in a fixed cell, 7 runs (46 atoms, 81 k-points, spin-polarised): from 55 s (1 step) to 8.2 min (5 steps) on 16 vCPUs, summing to 30 min.", "r²SCAN single point with band energies, 3 runs (46 atoms, 81 k-points, bands at 53 k-points, spin-polarised): 1.7 to 2.9 min each on 16 vCPUs, summing to 6.5 min.", "Together these used 9.7 vCPU-hours."]}}